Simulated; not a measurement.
{"formula": "CoGa2O4", "space_group": "P4_122", "property": "band gap and magnetic moments under pressure", "method": {"name": "r²SCAN+U (U = 2.3 eV on Co), from cells of slightly less and more volume with the shape and atoms relaxed, at 0 K", "program": "dft", "known_error": "In our tests of r²SCAN on nine mostly stiff crystals without moments, the gap's dE/d ln V was on average 1.0 eV from the measured one and its dE/dP 7 meV per GPa, though a soft crystal's error per GPa can be many times that, and those tests say nothing of a magnet's slopes."}, "notes": ["The remaining notes are on the crystal's structure and ground state.", "In our tests on oxides, the gap in r²SCAN with a U missed measured ones by 0.5 eV on average, and was about as often too wide as too narrow.", "r²SCAN+U can choose the wrong magnetic order, or give one to a crystal that really has none."], "caution": "Some of these results are doubtful; see the notes after them.", "values": {"gap_slope_with_pressure_meV_per_GPa": 25.0, "gap_slope_with_log_volume_eV": -5.19, "least_direct_gap_slope_with_log_volume_eV": -5.19, "log_moment_slope_with_log_volume": 0.04, "hydrostatic_bulk_modulus_GPa": 207}, "structure": {"cell": {"a": 5.898, "c": 8.257}, "sites": [["Co", "4a", 0, 0.2418, 0], ["Ga", "4b", 0.5, 0.2431, 0], ["Ga", "4c", 0.2567, 0.2567, 0.375], ["O", "8d", 0.0084, 0.2631, 0.748], ["O", "8d", 0.2619, 0.4858, 0.9895]], "relaxed_in": "r²SCAN+U (U = 2.3 eV on Co)", "starting_structure": "a calculated one from the Open Quantum Materials Database"}, "ground_state": {"method": "r²SCAN+U", "program": "dft", "energy_above_hull_meV_per_atom": 14, "band_gap_eV": 2.07, "magnetic_order": "antiferromagnetic"}, "notes_on_the_results": {"notes": ["With 2% less and more volume (steps of 0.02 in ln V), and the shape and atoms relaxed, in the same magnetic order, the pressure changes by +4.33 and −3.96 GPa, which is a bulk modulus of 207 GPa. Each 1% of volume changes a by 0.32% and c by 0.36%.", "The r²SCAN+U gap changes by +105 meV when squeezed and by −102 meV when stretched, so dE/d ln V is −5.19 eV and dE/dP is 25.0 meV per GPa.", "The gap stays direct, so the least direct gap has nearly the same slope.", "The integral of the spin density's size, which is 0.43 μB per atom, changes by −0.07% when squeezed and by +0.07% when stretched, so d ln m/d ln V is 0.04.", "Its elastic constants didn't settle whether the structure is mechanically stable, and these results are for it with its symmetry kept.", "The remaining notes are on the crystal's structure and ground state.", "The crystal lies 14 meV per atom above another structure of this formula, one from the Materials Project in space group Fd-3m."]}, "run_times": {"this_property": ["r²SCAN+U relaxation in a fixed cell, 6 runs (56 atoms, 96 k-points, spin-polarised): from 3.9 min (2 steps) to 8.8 min (4 steps) on 16 vCPUs (Intel Xeon), summing to 39 min.", "r²SCAN+U single point with band energies, 3 runs (56 atoms, 96 k-points, bands at 39 k-points, spin-polarised): 2.5 to 4.7 min each on 16 vCPUs (Intel Xeon), summing to 10 min.", "Together these used 13 vCPU-hours."]}}